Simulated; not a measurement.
{"formula": "TiNb14Ir", "space_group": "Cmmm", "property": "plasma frequency and Fermi velocity", "method": {"name": "r²SCAN", "program": "The DFT code and BoltzTraP2 26.3.1", "known_error": "In our tests on 28 metals, its plasma frequencies missed the measured ones by 13% in the median and were mostly too high, most of all in the magnets Fe and FeSn, at 1.7 and 2.6 times the measured."}, "notes": ["BoltzTraP2 interpolated the bands from 2316 irreducible k-points. The sums over the Fermi surface are at 300 K, without spin–orbit coupling. The plasma frequency is Drude's, unscreened. All electrons are taken to have one mean free path λ, which isn't calculated. Correlations that make electrons heavier are left out.", "These are the figures of the magnetic order that is given, and can change much with that order."], "caution": "The crystal's structure or ground state is in some doubt; see the notes after the results.", "structure": {"cell": {"a": 6.574, "b": 9.277, "c": 9.246}, "sites": [["Ti", "2a", 0, 0, 0], ["Nb", "2c", 0.5, 0, 0.5], ["Nb", "2d", 0, 0, 0.5], ["Nb", "4e", 0.25, 0.25, 0], ["Nb", "4f", 0.25, 0.25, 0.5], ["Nb", "8n", 0, 0.2472, 0.2451], ["Nb", "8o", 0.2523, 0, 0.2454], ["Ir", "2b", 0.5, 0, 0]], "relaxed_in": "r²SCAN", "starting_structure": "a calculated one from the Alexandria database"}, "values": {"plasma_frequency_eV": 5.25, "rms_fermi_velocity_1e5_m_per_s": 4.01, "resistivity_times_mean_free_path_1e-16_ohm_m2": 7.85, "lowest_plasma_frequency_eV": 4.28, "highest_plasma_frequency_eV": 6.49, "resistivity_times_mean_free_path_along_best_axis_1e-16_ohm_m2": 5.24, "resistivity_times_mean_free_path_along_worst_axis_1e-16_ohm_m2": 11.8, "spin_polarisation_of_current_percent": 4}, "ground_state": {"method": "r²SCAN", "program": "dft", "energy_above_hull_meV_per_atom": 30, "magnetic_order": "ferromagnetic", "kind_of_order_is_decided_in_this_method": false}, "notes_on_the_results": {"notes": ["The plasma frequency is 6.49 eV along a, 4.71 along b and 4.28 along c, with a root mean square of 5.25.", "The resistivity times λ is 5.24 × 10⁻¹⁶ Ω m² along a, 9.38 along b and 11.8 along c, with a harmonic mean of 7.85.", "The mean plasma frequency is 3.78 eV for the majority spin and 3.64 eV for the minority spin, which add in squares. In these sums the two spins have 0.59 and 0.56 states per eV and atom, with root-mean-square velocities of 4.03 and 3.98 × 10⁵ m/s. With one relaxation time, the current's spin polarisation is 4%, in favour of the majority spin.", "The remaining notes are on the crystal's structure and ground state.", "The magnetic order is undecided, since the lowest states are too close to rank with confidence. DFT often gives a metal weak moments that the real one lacks, so this one's may not be real."]}, "run_times": {"this_property": ["r²SCAN single point with band energies, 16 runs (16 atoms, 800 k-points, spin-polarised): from 41 s (bands at 55 k-points) to 6.3 min (bands at 320 k-points) on 16 vCPUs, summing to 36 min.", "BoltzTraP2, band interpolation and Boltzmann transport, 5 runs (16 atoms, 36 bands): from 7 s (55 irreducible k-points) to 54 s (2,316 irreducible k-points) on 4 vCPUs (AMD EPYC), summing to 1.7 min.", "Together these used 9.7 vCPU-hours."]}}